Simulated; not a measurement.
{"formula": "C12H18Au2CuN6", "space_group": "P2_1", "property": "orbital make-up of the electronic states", "method": {"name": "r²SCAN+rVV10, with Löwdin's projections of the states", "program": "our DFT code", "known_error": "In our tests on 61 crystals, our DFT code and VASP agreed within 0.05 eV on a centre and 1 point on a share nine times in ten, but another choice of orbitals often changes a share by 10 to 60% of itself, and typically moves a centre by 0.1 eV, or by 0.3 for an early metal's d and 0.7 for a metal's p."}, "notes": ["Our DFT code projects the states on free atoms' orbitals, made orthogonal by Löwdin's method, and our own script averages over energy, so counts and shares are approximate.", "A shell's centre is the mean energy of the middle 80% of its filled states, over all its element's atoms, and its marks are the means around their 10% and 90% points. Its count includes its share of the bonds, so a formally empty shell has one too.", "Energies are from the valence-band top, and states are counted down to −12 eV. A shell may have gaps between its marks, so its centre is a mean and needn't be a level. Weight in a distant band can pull a mark far out, and the centre too.", "The shares of the highest filled and the lowest empty state are means over any states that are degenerate with them. Those within 0.3 eV can differ, since a flatter band nearby can outweigh that state.", "The rest of the states lies in shells that aren't named, such as most elements' outer s, or in no orbital, as between the atoms. Most metals' empty p shells aren't projected on, so their neighbours' counts and shares take in part of that weight.", "These states are calculated without spin–orbit coupling, which would split Au 5d.", "The remaining notes are on the crystal's structure and ground state.", "Without a U, the gap in r²SCAN+rVV10 of a compound with moments on an open d shell can be several times too narrow.", "r²SCAN+rVV10 can choose the wrong magnetic order, or give one to a crystal that really has none."], "caution": "Some of these results are doubtful; see the notes after them.", "structure": {"cell": {"a": 8.452, "b": 11.115, "c": 8.81, "beta": 100.93}, "sites": [["Cu", "2a", 0.0736, 0.0068, 0.176], ["Au", "2a", 0.4776, 0.5234, 0.1802], ["Au", "2a", 0.4989, 0.7701, 0.9696], ["C", "2a", 0.0588, 0.7319, 0.7239], ["C", "2a", 0.0489, 0.762, 0.3067], ["C", "2a", 0.1499, 0.4103, 0.641], ["C", "2a", 0.1961, 0.5402, 0.6824], ["C", "2a", 0.2472, 0.5284, 0.0845], ["C", "2a", 0.3009, 0.5909, 0.5746], ["C", "2a", 0.299, 0.017, 0.7011], ["C", "2a", 0.2954, 0.3306, 0.6358], ["C", "2a", 0.3227, 0.8489, 0.0503], ["C", "2a", 0.3229, 0.1905, 0.1055], ["C", "2a", 0.4073, 0.3847, 0.5369], ["C", "2a", 0.4519, 0.5134, 0.5868], ["N", "2a", 0.0422, 0.6039, 0.6827], ["N", "2a", 0.0514, 0.3661, 0.7524], ["N", "2a", 0.1113, 0.5295, 0.0279], ["N", "2a", 0.1745, 1.014, 0.6181], ["N", "2a", 0.222, 0.8978, 0.0988], ["N", "2a", 0.2181, 0.1396, 0.1451], ["H", "2a", 0.0295, 0.0926, 0.4241], ["H", "2a", 0.0224, 0.1924, 0.6502], ["H", "2a", 0.1324, 0.7803, 0.6551], ["H", "2a", 0.0695, 0.4111, 0.5277], ["H", "2a", 0.1017, 0.7234, 0.2146], ["H", "2a", 0.0601, 0.273, 0.2934], ["H", "2a", 0.1137, 0.7401, 0.8456], ["H", "2a", 0.1448, 0.7931, 0.3989], ["H", "2a", 0.1273, 0.3422, 0.8523], ["H", "2a", 0.234, 0.59, 0.4551], ["H", "2a", 0.2655, 0.5444, 0.8008], ["H", "2a", 0.2563, 0.2407, 0.5951], ["H", "2a", 0.3343, 0.684, 0.6056], ["H", "2a", 0.3486, 0.3835, 0.4145], ["H", "2a", 0.3628, 0.3195, 0.7548], ["H", "2a", 0.5329, 0.5523, 0.5172], ["H", "2a", 0.5172, 0.5134, 0.7066], ["H", "2a", 0.4846, 0.8289, 0.4533]], "relaxed_in": "r²SCAN+rVV10", "starting_structure": "a measured one from the Crystallography Open Database"}, "values": {"filled_shells": {"Cu 3d": {"electrons_per_atom": 9.3, "centre_eV": -2.14, "lower_mark_eV": -4.8, "upper_mark_eV": -0.7}, "Au 5d": {"electrons_per_atom": 9.5, "centre_eV": -2.89, "lower_mark_eV": -5.7, "upper_mark_eV": -1.6}, "C 2p": {"electrons_per_atom": 2.9, "centre_eV": -4.58, "lower_mark_eV": -8.3, "upper_mark_eV": -2.2}, "N 2p": {"electrons_per_atom": 3.7, "centre_eV": -4.19, "lower_mark_eV": -7.8, "upper_mark_eV": -1.7}, "H 1s": {"electrons_per_atom": 0.7, "centre_eV": -5.17, "lower_mark_eV": -10.1, "upper_mark_eV": -2.3}}, "shares_within_0.3_eV_of_the_valence_band_top_percent": {"N 2p": 29, "Cu 3d": 22, "Au 5d": 16, "C 2p": 9, "H 1s": 3, "the rest": 21}, "shares_within_0.3_eV_of_the_conduction_band_bottom_percent": {"Cu 3d": 53, "N 2p": 28, "C 2p": 4, "H 1s": 3, "the rest": 11}, "shares_of_the_highest_filled_state_percent": {"N 2p": 45, "Cu 3d": 27, "C 2p": 9, "H 1s": 5, "Au 5d": 2, "the rest": 12}, "shares_of_the_lowest_empty_state_percent": {"Cu 3d": 53, "N 2p": 28, "C 2p": 4, "H 1s": 3, "the rest": 12}}, "ground_state": {"method": "r²SCAN+rVV10", "program": "our DFT code", "energy_above_hull_meV_per_atom": 219, "magnetic_order": "antiferromagnetic", "kind_of_order_is_decided_in_this_method": false}, "notes_on_the_results": {"notes": ["What a shell has below the lowest energy that is counted, as in the 2s bands of N, O and F, is left out, so its count can be short. That limit may run through a band here, so the marks and centres of H 1s may depend on it.", "The remaining notes are on the crystal's structure and ground state.", "Its volume ends 9% smaller and its cell's c ends 10% shorter than in the measured structure from which it began. The calculation leaves out thermal and zero-point expansion.", "The magnetic order is undecided, since the lowest states are too close to rank with confidence.", "The gap depends on the order: in r²SCAN+rVV10 and on the same k-points, another state, with a net moment of 1.0 μB per formula unit, has a gap that is 0.11 eV narrower."]}, "run_times": {"this_property": ["Our DFT code, r²SCAN+rVV10 single point with density of states (78 atoms, 3×3×3 k-mesh, 245-point k-mesh for the density of states, spin-polarised): 21 min on 16 vCPUs (AMD EPYC)."]}}